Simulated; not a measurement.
{"formula": "ScCrNbO6", "space_group": "P-31c", "property": "effective masses", "method": {"name": "r²SCAN+U without spin–orbit coupling or phonons, as the bare bands' conductivity masses, averaged over each edge's carriers at 300 K", "program": "The DFT code and BoltzTraP2 26.3.1"}, "notes": ["A carrier's mass is the harmonic mean over directions.", "The distance to the next band is the least at one k-point, among the states within 0.1 eV of the edge.", "A density-of-states mass is that of one band with both spins which would hold as many carriers.", "The moments are held in their order, which a real crystal may have lost at 300 K. Another order, even of nearly the same energy, can halve or double a heavy mass.", "These masses can depend strongly on the U, and with the same U two codes differed by a quarter in one of our tests. Real carriers in such a crystal may hop as small polarons, which are left out.", "The remaining notes are on the crystal's structure and ground state.", "r²SCAN+U can choose the wrong magnetic order, or give one to a crystal that really has none."], "caution": "Some of these results are doubtful; see the notes after them.", "values": {"electron_mass_mₑ": 1.4, "electron_masses_by_direction_mₑ": {"in the ab plane": 1.3, "along c": 1.9}, "electron_density_of_states_mass_mₑ": 0.79, "effective_density_of_conduction_states_at_300_K_per_cm3": 1.8e+19, "conduction_bottom_at": "Γ", "distance_to_the_next_conduction_band_of_its_spin_eV": 0.11, "distance_to_the_conduction_bottom_of_the_other_spin_eV": 1.84, "hole_mass_mₑ": 8.1, "hole_masses_by_direction_mₑ": {"in the ab plane": 11, "along c": 5.4}, "hole_density_of_states_mass_mₑ": 10, "effective_density_of_valence_states_at_300_K_per_cm3": 8.2e+20, "valence_top_at": "M", "distance_to_the_next_valence_band_of_its_spin_eV": 0.0, "distance_to_the_valence_top_of_the_other_spin_eV": 0.71}, "structure": {"cell": {"a": 5.031, "c": 9.1}, "sites": [["Sc", "2b", 0, 0, 0], ["Cr", "2c", "1/3", "2/3", 0.25], ["Nb", "2d", "2/3", "1/3", 0.25], ["O", "12i", 0.0105, 0.3538, 0.1343]], "relaxed_in": "r²SCAN+U (U = 1 eV on Cr)", "starting_structure": "a calculated one from the Alexandria database"}, "ground_state": {"method": "r²SCAN+U", "program": "dft", "energy_above_hull_meV_per_atom": 104, "magnetic_order": "ferromagnetic"}, "notes_on_the_results": {"notes": ["The gap of these bands, 0.46 eV, is well under HSE06's, 2.17, but HSE06 can overstate the gaps of such compounds, so either may be the nearer.", "The real crystal may be a metal, without these band edges.", "The remaining notes are on the crystal's structure and ground state.", "In our tests on oxides of tetravalent or pentavalent Cr, so narrow a gap in r²SCAN with a U was typically a quarter of HSE06's. So it may be several times too narrow, though the only one that we could set against measurement was too wide."], "on_the_method": {"known_error": "We have no test on magnets or on bands as narrow as its holes', whose masses depend strongly on the functional and the U, and whose real carriers often hop as small polarons."}}, "run_times": {"this_property": ["r²SCAN+U single point with band energies, 5 runs (18 atoms, 256 k-points, spin-polarised): from 16 s (bands at 44 k-points) to 43 s (bands at 320 k-points) on 16 vCPUs (AMD EPYC), summing to 2.2 min.", "BoltzTraP2, band interpolation and Boltzmann transport (18 atoms, 6 bands, 262 irreducible k-points): 7 s on 4 vCPUs (Intel Xeon).", "Together these used 36 vCPU-minutes."]}}